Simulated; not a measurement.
{"property": "core-level binding energies and their shifts (XPS)", "molecule": "BuOH", "molecule_name": "butanol", "structure_from": "One conformer of a single free molecule, which r²SCAN+rVV10 in our DFT code relaxed from the learned potential OrbMol's. Some such vapours are largely dimers, and some of these compounds may never have been made.", "series": ["Core levels of water and the alcohols, ROH, as free molecules, changing the group R", "Core levels of butyl compounds, BuX, as free molecules, changing the head group X"], "definition": "A binding energy is the energy that takes one electron out of that atom's core shell, with the other electrons relaxed and the nuclei held, as in the main line of an X-ray photoelectron spectrum (XPS). It counts from the vacuum level. A shift is this line less the other, so that a positive one is a higher binding energy. Its initial-state part is the change in the depth of the shell's Kohn–Sham level without a hole, and its final-state part is the rest, which is negative where the hole is better screened. Satellites, multiplets and vibrations are left out.", "method": "Plane-wave PAW DFT in VASP 6.6.1, in r²SCAN, HSE06, RPBE and PBEsol, all on that one structure, with a cutoff of 450 eV, real-space projectors, Gaussian smearing of 0.05 eV and a cube 16 Å wide, with the Coulomb kernel cut off. The PAW files are C, O and H. Each energy is the difference of two self-consistent total energies, with and without the hole (ΔSCF). The hole is spherical and has no spin, and the rest of the core is frozen. The runs have no spin. The electron leaves the molecule. With a hole the bands' fillings are held, with few or no empty bands, so VASP's warnings of too few bands and of their order are expected. The energy is minimised until a step gains under 3 meV, or for at most 40 steps (twice, if those still gain over 30), in PBEsol from the ground state's orbitals, and then in each other functional from the last one's. That aims at the state which grows out of the ground state, though where the hole pulls an empty level down, electrons can drift into it. Charges are Bader's, from critic2, and count the hole's own. They're only a rough guide to a shift, since a hole makes its atom's basin swell, and the border between two atoms of one element moves easily.", "scale": "The calculation gives only differences, so each functional is made to match one measured line of each element, which no shift depends on: C 1s at 290.84 eV in CH4 gas (as given by Wang and Chong, 2025); O 1s at 539.9 eV in H2O gas (as given by Ozaki et al., 2016).", "known_errors": "Our lab check was on free molecules. r²SCAN missed 90 measured shifts between two gases or two atoms of one by 0.14 eV on average, or 7% of their mean size (HSE06 by 0.16 eV, RPBE by 0.21 eV and PBEsol by 0.17 eV), and by 0.8 at most, and had the right sign in 86 of the 86 of 0.2 eV or more. That met our own marks. On the molecules by which we chose the PAW files, r²SCAN's shifts differed on average from those of all-electron PySCF, whose whole core relaxes, by 0.05 eV for C (1%; 10 molecules; 0.03 eV in the final-state part alone) and 0.03 eV for O (2%; 8 molecules; 0.05 eV in the final-state part alone). A line also depends on its structure: bonds 0.02 Å shorter moved one molecule's Hf 4f by 0.22 eV.", "second_code": "PySCF repeated the shifts on the same structures, also with a spherical hole that has no spin, but always in the line's own shell, and with the whole core relaxed. Its r²SCAN has all electrons, scalar relativity (X2C), and Dyall's triple-zeta basis, with its core functions on the hole's atom. That missed 84 of our check's measured shifts by 0.14 eV on average, or 7%, where VASP's r²SCAN missed them by 0.13. Its CCSD(T) correlates the valence of a Hartree–Fock state, in which our own script holds the hole as a fixed potential. It has no relativity, and def2-TZVP, which is uncontracted on the hole's atom. That missed 59 of our check's measured shifts by 0.07 eV on average, or 3%, where VASP's r²SCAN missed them by 0.10.", "lines": [{"line": "C 1s", "atom": "C1", "which_is": "C bonded to 3 H and C", "atoms_like_it_with_itself": 1, "bond_lengths_ang": {"H": [1.09, 1.09, 1.09], "C": [1.52]}, "binding_energy_eV": {"r²SCAN": 290.43, "HSE06": 290.44, "RPBE": 290.39, "PBEsol": 290.46}, "shifts": [{"from": "free CH4's C bonded to 4 H", "eV": {"r²SCAN": -0.41, "HSE06": -0.4, "RPBE": -0.45, "PBEsol": -0.38}, "initial-state_part_in_r²SCAN_eV": 0.11, "final-state_part_in_r²SCAN_eV": -0.52}], "that_shift_in_PySCF": {"eV": {"r²SCAN": -0.42, "CCSD(T)": -0.41}}, "in_r²SCAN": {"bader_charge_without_and_with_the_hole_e": [0.09, -1.07]}}, {"line": "C 1s", "atom": "C2", "which_is": "C bonded to 2 H and 2 C", "atoms_like_it_with_itself": 1, "bond_lengths_ang": {"H": [1.09, 1.1], "C": [1.52, 1.52]}, "binding_energy_eV": {"r²SCAN": 290.39, "HSE06": 290.41, "RPBE": 290.36, "PBEsol": 290.46}, "shifts": [{"from": "free CH4's C bonded to 4 H", "eV": {"r²SCAN": -0.45, "HSE06": -0.43, "RPBE": -0.48, "PBEsol": -0.38}, "initial-state_part_in_r²SCAN_eV": 0.27, "final-state_part_in_r²SCAN_eV": -0.72}], "that_shift_in_PySCF": {"eV": {"r²SCAN": -0.46, "CCSD(T)": -0.49}}, "in_r²SCAN": {"bader_charge_without_and_with_the_hole_e": [0.11, -1.06]}}, {"line": "C 1s", "atom": "C3", "which_is": "C bonded to 2 H and 2 C", "atoms_like_it_with_itself": 1, "bond_lengths_ang": {"H": [1.1, 1.1], "C": [1.51, 1.52]}, "binding_energy_eV": {"r²SCAN": 290.48, "HSE06": 290.51, "RPBE": 290.45, "PBEsol": 290.55}, "shifts": [{"from": "free CH4's C bonded to 4 H", "eV": {"r²SCAN": -0.36, "HSE06": -0.33, "RPBE": -0.39, "PBEsol": -0.29}, "initial-state_part_in_r²SCAN_eV": 0.37, "final-state_part_in_r²SCAN_eV": -0.73}], "that_shift_in_PySCF": {"eV": {"r²SCAN": -0.37, "CCSD(T)": -0.37}}, "in_r²SCAN": {"bader_charge_without_and_with_the_hole_e": [0.06, -1.06]}}, {"line": "C 1s", "atom": "C4", "which_is": "C bonded to 2 H, O and C", "atoms_like_it_with_itself": 1, "bond_lengths_ang": {"H": [1.1, 1.1], "O": [1.43], "C": [1.51]}, "binding_energy_eV": {"r²SCAN": 292.09, "HSE06": 292.13, "RPBE": 292.0, "PBEsol": 292.1}, "shifts": [{"from": "free CH4's C bonded to 4 H", "eV": {"r²SCAN": 1.25, "HSE06": 1.29, "RPBE": 1.16, "PBEsol": 1.26}, "initial-state_part_in_r²SCAN_eV": 1.78, "final-state_part_in_r²SCAN_eV": -0.53}], "that_shift_in_PySCF": {"eV": {"r²SCAN": 1.22, "CCSD(T)": 1.25}}, "in_r²SCAN": {"bader_charge_without_and_with_the_hole_e": [0.54, -0.54]}}, {"line": "O 1s", "atom": "O5", "which_is": "O bonded to H and C", "atoms_like_it_with_itself": 1, "bond_lengths_ang": {"H": [0.96], "C": [1.43]}, "binding_energy_eV": {"r²SCAN": 538.64, "HSE06": 538.64, "RPBE": 538.6, "PBEsol": 538.71}, "shifts": [{"from": "free H2O's O bonded to 2 H", "eV": {"r²SCAN": -1.26, "HSE06": -1.26, "RPBE": -1.3, "PBEsol": -1.19}, "initial-state_part_in_r²SCAN_eV": -0.18, "final-state_part_in_r²SCAN_eV": -1.08}], "that_shift_in_PySCF": {"eV": {"r²SCAN": -1.23, "CCSD(T)": -1.15}}, "in_r²SCAN": {"bader_charge_without_and_with_the_hole_e": [-1.16, -0.77]}}], "agreement_of_the_functionals": {"shifts_whose_sign_they_agree_on": 5, "shifts_whose_sign_they_disagree_on": 0, "their_mean_span": "0.10 eV, or 14% of the shifts' mean size"}, "structure": {"about": "In Å. The atoms with lines are numbered.", "atoms": ["C1 0.00 0.00 0.00", "C2 1.30 0.80 0.07", "C3 2.53 -0.07 -0.15", "C4 3.83 0.69 -0.09", "O5 3.84 1.64 -1.17", "H -0.02 -0.79 0.76", "H -0.87 0.64 0.16", "H -0.11 -0.48 -0.97", "H 1.38 1.29 1.04", "H 1.28 1.59 -0.69", "H 2.56 -0.87 0.61", "H 2.46 -0.57 -1.13", "H 3.91 1.21 0.87", "H 4.68 0.00 -0.18", "H 4.66 2.13 -1.13"]}, "run_times": ["a molecule's ground state and core hole in PySCF, in r²SCAN, 5 runs (15 atoms): 132 to 153 s each on 16 vCPUs (AMD EPYC, Intel Xeon).", "a molecule's ground state and core hole in PySCF, in CCSD(T), 5 runs (15 atoms): 584 to 870 s each on 16 vCPUs (AMD EPYC, Intel Xeon)."]}